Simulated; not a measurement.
{"formula": "Sc2MgHf2", "space_group": "P-3m1", "property": "plasma frequency and Fermi velocity", "method": {"name": "r²SCAN", "program": "The DFT code and BoltzTraP2 26.3.1", "known_error": "In our tests on 28 metals, its plasma frequencies missed the measured ones by 13% in the median and were mostly too high, most of all in the magnets Fe and FeSn, at 1.7 and 2.6 times the measured."}, "notes": ["BoltzTraP2 interpolated the bands from 1286 irreducible k-points. The sums over the Fermi surface are at 300 K, without spin–orbit coupling. The plasma frequency is Drude's, unscreened. All electrons are taken to have one mean free path λ, which isn't calculated. Correlations that make electrons heavier are left out.", "These are the figures of the magnetic order that is given, and can change much with that order."], "caution": "The crystal's structure or ground state is in some doubt; see the notes after the results.", "structure": {"cell": {"a": 3.233, "c": 12.959}, "sites": [["Sc", "2d", "1/3", "2/3", 0.2087], ["Mg", "1a", 0, 0, 0], ["Hf", "2d", "1/3", "2/3", 0.5949]], "relaxed_in": "r²SCAN", "starting_structure": "a calculated one from the Alexandria database"}, "values": {"plasma_frequency_eV": 2.51, "rms_fermi_velocity_1e5_m_per_s": 3.05, "resistivity_times_mean_free_path_1e-16_ohm_m2": 24.5, "lowest_plasma_frequency_eV": 0.68, "highest_plasma_frequency_eV": 3.04, "resistivity_times_mean_free_path_along_best_axis_1e-16_ohm_m2": 16.9, "resistivity_times_mean_free_path_along_worst_axis_1e-16_ohm_m2": 276}, "ground_state": {"method": "r²SCAN", "program": "dft", "energy_above_hull_meV_per_atom": 32, "magnetic_order": "antiferromagnetic", "kind_of_order_is_decided_in_this_method": false}, "notes_on_the_results": {"notes": ["The plasma frequency is 3.04 eV in the ab plane and 0.68 along c, with a root mean square of 2.51. On their own k-mesh, these sums have 0.61 states per eV and atom at the Fermi level.", "The resistivity times λ is 16.9 × 10⁻¹⁶ Ω m² in the ab plane and 276 along c, with a harmonic mean of 24.5.", "The remaining notes are on the crystal's structure and ground state.", "The magnetic order is undecided, since the lowest states are too close to rank with confidence. DFT often gives a metal weak moments that the real one lacks, so this one's may not be real."]}, "run_times": {"this_property": ["r²SCAN single point with band energies, 7 runs (5 atoms, 900 k-points, spin-polarised): from 23 s (bands at 88 k-points) to 70 s (bands at 1,286 k-points) on 16 vCPUs (AMD EPYC), summing to 4.4 min.", "BoltzTraP2, band interpolation and Boltzmann transport, 4 runs (5 atoms, 14 bands): from 5 s (88 irreducible k-points) to 12 s (1,286 irreducible k-points) on 4 vCPUs (Intel Xeon), summing to 28 s.", "Together these used 72 vCPU-minutes."]}}